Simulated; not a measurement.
{"material": "amorphous Sn₇₂Zn₂₈ oxide", "family": "amorphous oxide semiconductors", "design": {"base": "Sn", "second": "Zn", "second_percent": 28, "third": null, "third_percent": 0, "fourth": null, "fourth_percent": 0}, "nominal_atomic_percent": {"O": 63.24, "Sn": 26.47, "Zn": 10.29}, "method": "One cell of this glass, which learned potentials quenched from the melt and DFT then relaxed. One cell's values scatter about the glass's. Springs kept the hot anions from pairing. So fast a quench leaves more disorder than a real glass has, and the composition may really crystallise or unmix. VASP then calculated the cells in r²SCAN+rVV10 at one k-point, without spin. A cell counts as relaxed if no force is over 0.15 eV/Å. A learned potential proposes how the ions follow a strain or a field, and directions in which it slides are pinned. That can leave one cell's modulus a fifth too high. The moduli are Voigt's averages, an upper bound. Neighbours are counted within 1.32 times the cation's usual distance to its three nearest anions, and their means are over the cations. The mean bond length averages each kind of bond's median. The formation energy is from the elements' crystals and molecules, whose runs had their own cutoff and k-meshes, with no correction. The electrons' responses are plain r²SCAN's. ε∞ is from our DFT code, by perturbation theory on a 3×3×3 mesh, with the cells as VASP had relaxed them. The ions' part of κ is VASP's, with Born charges from a finite field at one k-point. The spectrum is VASP's, of independent electrons on a 3×3×3 mesh, with the empty bands raised by HSE06's shift. Tauc's line is fitted where α is 30,000 to 200,000 per cm, and no gap is given where it ends well below the cells' lowest transitions. The index is at 633 nm, from our DFT code's ε∞, with that spectrum's dispersion.", "check_against_measurements": {"summary": "Against measurements on dense films and bulk glasses of oxides and oxynitrides, this method's mean error, and its root-mean-square error in a change, were: density 1% low and 5% (45 cases); Young's modulus 18% low and 21% (29 cases); index 1% high and 3% (34 cases); dielectric constant κ 3% low and 37% (76 cases); Tauc gap 13% low and 23% (31 cases, and 1 with no value). Over amorphous materials of all sorts, they were 1% high and 2% for 50 bond lengths, and 1% high and 13% for 53 coordination numbers. No formation energy or thermal conductivity was compared. Those cases had ε∞ from VASP's finite field at one k-point, so the index and κ with our DFT code's ε∞ haven't been compared with measurements.", "properties": {"density": {"bar": "met", "least_change_taken_as_resolved": "12%"}, "Young's modulus": {"bar": "missed, with an error in a change of 21% (23% among films), against a bar of 11% and 64% for predicting no change", "least_change_taken_as_resolved": "26%"}, "refractive index": {"bar": "missed, with an error in a change of 4.1% among films, against a bar of 3.5% and 19% for predicting no change", "least_change_taken_as_resolved": "7%"}, "dielectric constant κ": {"bar": "missed, with an error in a change of 37% (45% among films), against a bar of 15% and 90% for predicting no change", "least_change_taken_as_resolved": "57%"}, "mean bond length": {"bar": "missed, with an error in a change of 2.7% among films, against a bar of 2% and 22% for predicting no change", "least_change_taken_as_resolved": "4%"}, "mean coordination number": {"bar": "missed, with an error in a change of 13% (15% among films), against a bar of 10% and 69% for predicting no change", "least_change_taken_as_resolved": "17%"}}}, "atoms_in_the_cell": {"O": 62, "Sn": 26, "Zn": 10}, "density_g_per_cm3": 6.458, "youngs_modulus_gpa": 137.649, "mean_coordination": 5.528, "mean_bond_length_angstrom": 2.054, "formation_energy_ev_per_atom": -1.716, "static_dielectric_constant": 15.677, "refractive_index": 2.153, "bulk_modulus_gpa": 122.896, "shear_modulus_gpa": 52.405, "electronic_dielectric_constant": 4.367, "hse06_gap_between_levels_at_gamma_ev": 2.091, "failures": [], "structure_from_the_learned_potential": {"cubic_cell_side_angstrom": 10.707, "positions_angstrom": {"O": [[8.43, 3.757, 7.183], [7.319, 10.529, 9.709], [6.747, 8.743, 5.909], [9.188, 8.392, 5.356], [6.183, 2.322, 2.315], [6.626, 7.641, 3.503], [6.434, 2.341, 9.549], [3.065, 7.606, 1.521], [8.383, 7.332, 0.448], [7.806, 4.619, 10.072], [1.401, 6.32, 3.582], [3.541, 10.387, 3.86], [7.335, 6.139, 6.123], [1.138, 9.08, 3.961], [2.817, 3.64, 8.716], [2.414, 4.79, 1.132], [4.946, 9.413, 9.58], [0.521, 1.944, 2.461], [4.052, 1.249, 9.421], [0.897, 7.768, 6.318], [0.36, 0.735, 7.987], [7.477, 0.884, 7.332], [0.384, 4.939, 9.271], [10.02, 4.986, 1.235], [9.805, 10.296, 10.314], [7.307, 2.897, 4.708], [9.477, 7.783, 2.896], [5.19, 10.152, 1.378], [5.132, 4.177, 0.43], [3.469, 6.5, 9.836], [2.309, 3.683, 3.733], [7.034, 7.886, 8.775], [4.781, 5.433, 2.884], [3.465, 1.465, 1.581], [9.447, 9.376, 7.758], [0.189, 10.286, 1.729], [2.359, 5.545, 6.564], [9.098, 0.144, 3.973], [4.808, 5.044, 5.371], [0.314, 7.346, 0.477], [1.324, 7.807, 8.631], [7.852, 9.565, 1.726], [4.606, 7.458, 7.077], [2.782, 2.6, 6.309], [2.036, 9.812, 10.389], [1.308, 2.243, 0.01], [4.984, 0.322, 6.742], [9.443, 6.602, 8.22], [8.7, 2.238, 1.501], [0.379, 3.69, 7.014], [2.534, 9.835, 6.749], [10.128, 5.78, 5.613], [5.316, 5.134, 8.375], [7.897, 4.942, 3.366], [9.665, 2.21, 9.536], [9.967, 3.372, 4.398], [6.572, 0.191, 4.114], [5.707, 7.169, 0.276], [5.545, 2.932, 7.137], [1.235, 1.107, 5.065], [4.628, 1.928, 4.588], [3.796, 7.5, 4.584]], "Sn": [[0.781, 9.468, 7.617], [8.508, 4.54, 5.362], [0.53, 5.905, 7.411], [7.783, 9.202, 4.093], [5.643, 7.022, 5.285], [8.189, 7.834, 7.097], [6.931, 3.91, 8.388], [5.785, 0.55, 8.606], [6.293, 1.574, 5.776], [9.038, 0.471, 8.605], [9.684, 8.799, 1.11], [0.875, 2.914, 8.808], [10.283, 1.301, 0.643], [0.035, 7.432, 4.491], [3.703, 10.654, 0.128], [4.248, 5.866, 1.045], [3.236, 0.681, 5.666], [0.334, 0.144, 3.616], [6.659, 8.964, 0.17], [2.148, 2.965, 1.837], [1.082, 3.141, 5.229], [4.962, 0.805, 2.917], [5.192, 7.117, 8.911], [3.887, 4.225, 7.014], [9.422, 5.787, 10.17], [2.105, 7.839, 10.443]], "Zn": [[9.392, 3.798, 2.559], [6.902, 3.095, 0.615], [7.923, 1.563, 3.19], [7.89, 6.603, 2.383], [5.919, 3.997, 3.501], [4.219, 3.143, 9.908], [2.943, 8.58, 3.236], [0.895, 5.89, 1.825], [2.891, 7.819, 6.304], [3.193, 5.549, 4.115]]}}, "structure_relaxed_by_dft": {"cubic_cell_side_angstrom": 10.676, "positions_angstrom": {"O": [[8.415, 3.731, 7.165], [7.287, 10.486, 9.694], [6.711, 8.719, 5.889], [9.151, 8.37, 5.331], [6.159, 2.32, 2.312], [6.609, 7.609, 3.484], [6.438, 2.322, 9.524], [3.059, 7.608, 1.507], [8.349, 7.322, 0.441], [7.787, 4.615, 10.051], [1.396, 6.302, 3.568], [3.507, 10.377, 3.84], [7.317, 6.111, 6.107], [1.134, 9.061, 3.969], [2.81, 3.643, 8.697], [2.408, 4.789, 1.116], [4.906, 9.363, 9.544], [0.523, 1.946, 2.454], [4.037, 1.241, 9.393], [0.898, 7.751, 6.298], [0.367, 0.744, 7.969], [7.466, 0.861, 7.303], [0.4, 4.933, 9.249], [10.003, 4.945, 1.21], [9.775, 10.253, 10.281], [7.301, 2.873, 4.703], [9.465, 7.734, 2.872], [5.169, 10.115, 1.374], [5.128, 4.159, 0.441], [3.458, 6.476, 9.802], [2.316, 3.668, 3.717], [7.016, 7.857, 8.745], [4.758, 5.426, 2.885], [3.45, 1.458, 1.572], [9.419, 9.356, 7.728], [0.2, 10.252, 1.735], [2.339, 5.486, 6.479], [9.07, 0.145, 3.978], [4.824, 5.01, 5.351], [0.3, 7.32, 0.456], [1.327, 7.778, 8.596], [7.827, 9.548, 1.75], [4.572, 7.413, 7.045], [2.777, 2.591, 6.313], [2.001, 9.787, 10.346], [1.319, 2.22, 0.003], [4.966, 0.307, 6.725], [9.42, 6.588, 8.192], [8.675, 2.216, 1.495], [0.359, 3.683, 7.003], [2.53, 9.826, 6.742], [10.096, 5.766, 5.595], [5.31, 5.129, 8.353], [7.868, 4.913, 3.35], [9.626, 2.212, 9.519], [9.951, 3.366, 4.385], [6.535, 0.182, 4.105], [5.7, 7.14, 0.284], [5.532, 2.911, 7.129], [1.222, 1.12, 5.071], [4.613, 1.938, 4.576], [3.79, 7.495, 4.559]], "Sn": [[0.778, 9.449, 7.599], [8.485, 4.519, 5.346], [0.539, 5.891, 7.383], [7.751, 9.178, 4.07], [5.628, 6.995, 5.26], [8.162, 7.813, 7.072], [6.919, 3.901, 8.371], [5.768, 0.552, 8.581], [6.277, 1.562, 5.763], [9.008, 0.474, 8.586], [9.656, 8.775, 1.111], [0.871, 2.912, 8.787], [10.263, 1.291, 0.641], [0.032, 7.411, 4.476], [3.675, 10.611, 0.122], [4.246, 5.852, 1.042], [3.225, 0.694, 5.651], [0.335, 0.155, 3.62], [6.635, 8.934, 0.189], [2.146, 2.966, 1.821], [1.093, 3.161, 5.226], [4.942, 0.81, 2.904], [5.17, 7.114, 8.88], [3.888, 4.216, 7.0], [9.402, 5.781, 10.133], [2.094, 7.81, 10.407]], "Zn": [[9.372, 3.78, 2.55], [6.902, 3.078, 0.623], [7.896, 1.551, 3.178], [7.857, 6.562, 2.362], [5.879, 3.979, 3.517], [4.205, 3.135, 9.89], [2.927, 8.566, 3.214], [0.884, 5.878, 1.818], [2.886, 7.852, 6.258], [3.169, 5.535, 4.123]]}}, "run_times": ["r²SCAN response to a field in our DFT code, 4 runs (98 atoms): 26 to 29 s each on one H100."]}